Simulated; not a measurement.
{"formula": "ZnInGeAs3", "space_group": "Cm", "property": "point defect", "of": {"defect": "Ge on In's site"}, "method": {"name": "r²SCAN+rVV10 supercell at one k-point, searched from several starting structures in PBEsol, corrected for its size, and set against HSE06's band edges", "program": "VASP 6.6.1, with our DFT code for the band edges and the permittivity, and pydefect 0.10.1 for the correction", "known_error": "This sort of defect wasn't checked systematically, but donors' levels deeper than 0.1 eV were 0.4 eV from measured ones on average, and anion vacancies' 0.6 eV; formation energies were 0.5 eV off for Schottky and Frenkel pairs, nearly all in halides, and a like calculation of neutral oxygen vacancies was 0.8 eV off; those tests had no host whose gap r²SCAN closes."}, "notes": ["Charges from +1 to −1 were calculated, in a supercell of 48 atoms whose images lie 10.0 Å apart. There, at one mean-value k-point, away from Γ, VASP relaxed twelve defect structures with PBEsol, and then, with r²SCAN+rVV10, the best at each charge that the defect held. A relaxation stops, often at its first step in the second functional, once it is predicted to gain under 4 meV more in the first or 8 meV in the second, and that gain is counted. One that runs out of steps may have up to 50 meV left. The size correction (after Kumagai and Oba) uses a static permittivity of 14.4 to 15.1 by axis, from our DFT code's perturbation theory with r²SCAN. That functional gives this crystal next to no gap, so the permittivity is a rough one, from a coarse k-mesh that avoids the points of high symmetry."], "caution": "Some of these results are doubtful; see the notes after them.", "values": {"host_band_gap_eV": 0.3, "stable_charges": [1, 0], "transition_levels": [{"charges": "+1/0", "above_valence_band_eV": 0.3, "below_conduction_band_eV": 0.0, "kind": "shallow donor"}], "formation_energy_with_fermi_level_at_valence_band_top_eV": {"+1": -0.05, "0": 0.25}, "formation_energy_with_fermi_level_in_mid_gap_eV": 0.1, "growth_for_these_energies": {"favours_the_defect": "most", "chemical_potentials_from_elements_at_0_K_eV": {"Ge": -0.05, "In": -0.66}, "in_equilibrium_with": ["the phases into which the crystal would decompose, in its place", "solid InAs from the Materials Project", "solid GeAs from the Materials Project"]}, "opposite_growth": {"chemical_potentials_from_elements_at_0_K_eV": {"Ge": -0.26, "In": -0.52}, "in_equilibrium_with": ["the phases into which the crystal would decompose, in its place", "solid InAs from the Materials Project", "solid ZnGeAs₂ from the Materials Project", "solid Zn₃As₂ from the Materials Project", "solid ZnAs₂ from the Materials Project"], "adds_to_formation_energy_eV": 0.35}}, "structure": {"cell": {"a": 13.531, "b": 4.082, "c": 5.804, "beta": 115.29}, "sites": [["Zn", "2a", 0, 0, 0], ["In", "2a", 0.3321, 0, 0.3172], ["Ge", "2a", 0.662, 0, 0.6373], ["As", "2a", 0.1545, 0, 0.8793], ["As", "2a", 0.5065, 0, 0.229], ["As", "2a", 0.8328, 0, 0.5982]], "relaxed_in": "r²SCAN+rVV10", "starting_structure": "a calculated one from the Alexandria database"}, "ground_state": {"method": "r²SCAN+rVV10", "program": "our DFT code", "energy_above_hull_meV_per_atom": 26, "magnetic_order": "none"}, "notes_on_the_results": {"notes": ["Aligned by the mean electrostatic potential, HSE06's valence-band top lies 0.17 eV below r²SCAN+rVV10's, and its conduction-band bottom 0.14 eV above r²SCAN+rVV10's, whose gap is 0.00 eV with the supercell's settings. Since its bands meet or nearly do, r²SCAN+rVV10's edges needn't be the same states as HSE06's, so whatever rests on them is rough. Unless it is said below, a deep level stays put while those edges move, so its depth changes by that edge's shift.", "The level (+1/0) is shallow: no deeper state of its electron was found by a search that began in PBEsol, and a hydrogen-like model with a calculated band mass of 0.069 free-electron masses binds it by under 0.01 eV.", "At a charge of +1, it has 4 As at 2.46 to 2.52 Å, where In had 4 As at 2.61 to 2.65 Å.", "These energies put the crystal 26 meV per atom above its competing phases of other formulas, which is within the functional's error, so it is taken as level with them, which narrows the chemical potentials' range or fixes them.", "With the Fermi level at the valence-band top, the formation energy is 2.29 eV at a charge of −1. By these runs that charge is never stable, and in a larger cell the defect may not keep it.", "With the Fermi level less than 0.05 eV above the valence-band top its energy is below zero, so it would form until it had pushed the Fermi level back.", "With so narrow a gap in r²SCAN the bands are far from parabolic, so the band mass is rough, and so is a shallow level's depth. Only the nearest neighbours are listed, so longer bonds may be left out.", "The remaining notes are on the crystal's structure and ground state.", "The ground state's bands, in r²SCAN+rVV10, touch or overlap only slightly, and that functional can close a real gap."]}, "run_times": {"this_property": ["Our DFT code, r²SCAN single point, 2 runs (6 atoms): 9 s (64 k-points) and 33 s (576 k-points) on 4 vCPUs.", "Our DFT code, r²SCAN single point with band energies, 2 runs (6 atoms, 320 k-points): 16 s (bands at 414 k-points) and 26 s (bands at 1,353 k-points) on 16 vCPUs (AMD EPYC).", "Our DFT code, r²SCAN single point with band energies, 2 runs (6 atoms): 9 s (135 k-points, bands at 4 k-points) and 12 s (320 k-points, bands at 15 k-points) on 4 vCPUs (AMD EPYC).", "Our DFT code, HSE06 single point with band energies, 4 runs (6 atoms, 135 k-points): from 96 s (bands at 4 k-points) to 2.7 min (bands at 6 k-points) on 16 vCPUs (AMD EPYC), summing to 9.1 min.", "Our DFT code, r²SCAN DFPT permittivity and Born charges with their ground state (6 atoms, 72 k-points): 81 s on 16 vCPUs (AMD EPYC).", "Our DFT code, r²SCAN DFPT Γ-point phonons with their ground state (6 atoms, 72 k-points): 6.0 min on 16 vCPUs (AMD EPYC).", "pydefect, finite-size charge corrections, 11 runs: 2 to 3 s each on 4 vCPUs (AMD EPYC), summing to 23 s.", "Its runs, timed or not, include those on the perfect crystal, and any on an element, but not those behind its hull of competing phases."]}}